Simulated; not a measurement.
{"formula": "La2ReO5", "space_group": "I4/m", "property": "Bader charges", "method": {"name": "r²SCAN, with Bader's analysis of the density", "program": "our DFT code", "known_error": "In our tests on over 100 crystals, our DFT code's and VASP's mean charges of an element differed by 0.01 e in the median, and by about 0.3 e at most, in perchlorates, where our DFT code's match a calculation with all the electrons."}, "notes": ["Sites are numbered by element in the order of the structure's list, and are given only where an element's atoms differ by 0.05 e or more.", "A Bader charge is not an oxidation state: in a salt it's usually smaller, and in an alloy it also counts how the atoms share the space.", "Our own script averages the atoms' charges, and gives any maximum of the density on a bond between two like atoms of a non-metal or metalloid to those atoms.", "The values leave out spin–orbit coupling.", "The remaining notes are on the crystal's structure and ground state.", "The gap in r²SCAN is typically 20 to 30% too narrow, by our tests.", "With spin–orbit coupling a gap in r²SCAN is usually too narrow, so it needn't be nearer the real one than the gap without."], "structure": {"cell": {"a": 8.943, "c": 6.032}, "sites": [["La", "8h", 0.106, 0.3181, 0], ["Re", "4e", 0, 0, 0.314], ["O", "4d", 0, 0.5, 0.25], ["O", "16i", 0.0947, 0.8134, 0.242]], "relaxed_in": "r²SCAN", "starting_structure": "a calculated one from the Materials Project"}, "values": {"mean_charges_e": {"La": 2.2, "Re": 1.93, "O": -1.27}, "charges_of_unlike_sites_e": {"O1": -1.36, "O2": -1.24}, "mean_basin_volumes_Å3": {"La": 18.3, "Re": 13.4, "O": 14.1}}, "ground_state": {"method": "r²SCAN", "program": "our DFT code", "energy_above_hull_meV_per_atom": 0, "magnetic_order": "none"}, "run_times": {"this_property": ["Our DFT code, r²SCAN single point with Bader charges (16 atoms, 192 k-points): 24 s on 4 vCPUs (AMD EPYC)."]}}